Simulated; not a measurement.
{"formula": "MoNiP", "space_group": "Pnma", "property": "plasma frequency and Fermi velocity", "method": {"name": "r²SCAN", "program": "The DFT code and BoltzTraP2 26.3.1", "known_error": "In our tests on 28 metals, its plasma frequencies missed the measured ones by 13% in the median and were mostly too high, most of all in the magnets Fe and FeSn, at 1.7 and 2.6 times the measured."}, "notes": ["BoltzTraP2 interpolated the bands from 618 irreducible k-points. The sums over the Fermi surface are at 300 K, without spin–orbit coupling. The plasma frequency is Drude's, unscreened. All electrons are taken to have one mean free path λ, which isn't calculated. Correlations that make electrons heavier are left out."], "values": {"plasma_frequency_eV": 3.14, "rms_fermi_velocity_1e5_m_per_s": 2.57, "resistivity_times_mean_free_path_1e-16_ohm_m2": 13.4, "lowest_plasma_frequency_eV": 3.04, "highest_plasma_frequency_eV": 3.21, "resistivity_times_mean_free_path_along_best_axis_1e-16_ohm_m2": 12.4, "resistivity_times_mean_free_path_along_worst_axis_1e-16_ohm_m2": 14.5}, "structure": {"cell": {"a": 5.755, "b": 3.623, "c": 6.989}, "sites": [["Mo", "4c", 0.0269, 0.25, 0.1725], ["Ni", "4c", 0.138, 0.25, 0.565], ["P", "4c", 0.2576, 0.25, 0.8813]], "relaxed_in": "r²SCAN", "starting_structure": "a calculated one from the Open Quantum Materials Database"}, "ground_state": {"method": "r²SCAN", "program": "dft", "energy_above_hull_meV_per_atom": 33, "magnetic_order": "none"}, "notes_on_the_results": {"notes": ["The plasma frequency is 3.21 eV along c, 3.18 along a and 3.04 along b, with a root mean square of 3.14. On their own k-mesh, these sums have 0.70 states per eV and atom at the Fermi level.", "The resistivity times λ is 12.4 × 10⁻¹⁶ Ω m² along c, 13.6 along a and 14.5 along b, with a harmonic mean of 13.4.", "The remaining notes are on the crystal's structure and ground state.", "The crystal lies 33 meV per atom above another structure of this formula, a measured one (COD 9013392) in space group P-62m."]}, "run_times": {"this_property": ["r²SCAN single point with band energies, 5 runs (12 atoms, 320 k-points): from 7 s (bands at 96 k-points) to 21 s (bands at 320 k-points) on 16 vCPUs, summing to 55 s.", "BoltzTraP2, band interpolation and Boltzmann transport, 3 runs (12 atoms, 8 bands): from 3 s (96 irreducible k-points) to 5 s (618 irreducible k-points) on 4 vCPUs (AMD EPYC), summing to 11 s.", "Together these used 15 vCPU-minutes."]}}